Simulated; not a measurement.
{"formula": "Ti2VW", "space_group": "F-43m", "property": "plasma frequency and Fermi velocity", "method": {"name": "r²SCAN", "program": "The DFT code and BoltzTraP2 26.3.1", "known_error": "In our tests on 28 metals, its plasma frequencies missed the measured ones by 13% in the median and were mostly too high, most of all in the magnets Fe and FeSn, at 1.7 and 2.6 times the measured."}, "notes": ["BoltzTraP2 interpolated the bands from 120 irreducible k-points. The sums over the Fermi surface are at 300 K, without spin–orbit coupling. The plasma frequency is Drude's, unscreened. All electrons are taken to have one mean free path λ, which isn't calculated. Correlations that make electrons heavier are left out.", "These are the figures of the magnetic order that is given, and can change much with that order.", "The remaining notes are on the crystal's structure and ground state.", "r²SCAN can give a metal moments that are too large, or that the real one lacks, and can choose the wrong order."], "structure": {"cell": {"a": 6.315}, "sites": [["Ti", "4a", 0, 0, 0], ["Ti", "4c", 0.25, 0.25, 0.25], ["V", "4b", 0.5, 0.5, 0.5], ["W", "4d", 0.75, 0.75, 0.75]], "relaxed_in": "r²SCAN", "starting_structure": "a calculated one from the Open Quantum Materials Database"}, "values": {"plasma_frequency_eV": 5.79, "rms_fermi_velocity_1e5_m_per_s": 4.1, "resistivity_times_mean_free_path_1e-16_ohm_m2": 6.5, "spin_polarisation_of_current_percent": 24}, "ground_state": {"method": "r²SCAN", "program": "dft", "energy_above_hull_meV_per_atom": 75, "magnetic_order": "ferromagnetic"}, "notes_on_the_results": {"notes": ["The mean plasma frequency is 4.57 eV for the majority spin and 3.56 eV for the minority spin, which add in squares. In these sums the two spins have 0.62 and 0.59 states per eV and atom, with root-mean-square velocities of 4.51 and 3.61 × 10⁵ m/s. With one relaxation time, the current's spin polarisation is 24%, in favour of the majority spin."]}, "run_times": {"this_property": ["r²SCAN single point with band energies, 2 runs (4 atoms, 15×15×15 k-mesh, spin-polarised): 21 s (bands at 56 k-points) and 24 s (bands at 120 k-points) on 4 vCPUs (AMD EPYC).", "r²SCAN single point with band energies (4 atoms, 15×15×15 k-mesh, bands at 320 k-points, spin-polarised): 14 s on 16 vCPUs (AMD EPYC).", "BoltzTraP2, band interpolation and Boltzmann transport, 2 runs (4 atoms, 11 bands): 18 s (56 irreducible k-points) and 19 s (120 irreducible k-points) on 4 vCPUs (AMD EPYC).", "Together these used 9.2 vCPU-minutes."]}}